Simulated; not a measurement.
{"formula": "Ag2Mo3O10", "space_group": "C2/m", "property": "Bader charges", "method": {"name": "r²SCAN, with Bader's analysis of the density", "program": "our DFT code", "known_error": "In our tests on over 100 crystals, our DFT code's and VASP's mean charges of an element differed by 0.01 e in the median, and by about 0.3 e at most, in perchlorates, where our DFT code's match a calculation with all the electrons."}, "notes": ["Sites are numbered by element in the order of the structure's list, and are given only where an element's atoms differ by 0.05 e or more.", "A Bader charge is not an oxidation state: in a salt it's usually smaller, and in an alloy it also counts how the atoms share the space.", "Our own script averages the atoms' charges, and gives any maximum of the density on a bond between two like atoms of a non-metal or metalloid to those atoms.", "The remaining notes are on the crystal's structure and ground state.", "r²SCAN puts Cu's and Ag's filled d levels too high, so such a compound's gap is typically 0.8 to 1.5 eV too narrow, and can close."], "structure": {"cell": {"a": 17.953, "b": 5.85, "c": 9.602, "beta": 113.36}, "sites": [["Ag", "4i", 0.0315, 0, 0.3694], ["Ag", "4i", 0.2445, 0, 0.534], ["Mo", "4g", 0, 0.2534, 0], ["Mo", "4i", 0.3131, 0, 0.984], ["Mo", "4i", 0.4004, 0, 0.4329], ["O", "4e", 0.25, 0.25, 0], ["O", "4h", 0, 0.3015, 0.5], ["O", "4i", 0.0353, 0, 0.1429], ["O", "4i", 0.2807, 0, 0.7923], ["O", "4i", 0.3595, 0, 0.2334], ["O", "4i", 0.4636, 0, 0.8561], ["O", "8j", 0.0996, 0.2793, 0.982], ["O", "8j", 0.1439, 0.271, 0.5041]], "relaxed_in": "r²SCAN", "starting_structure": "a calculated one from the Alexandria database"}, "values": {"mean_charges_e": {"Ag": 0.78, "Mo": 2.82, "O": -1.0}, "charges_of_unlike_sites_e": {"Mo1": 2.83, "Mo2": 2.88, "Mo3": 2.76, "O1": -1.01, "O2": -1.14, "O3": -1.06, "O4": -0.8, "O5": -1.03, "O6": -0.98, "O7": -0.99, "O8": -1.02}, "mean_basin_volumes_Å3": {"Ag": 20.8, "Mo": 9.3, "O": 15.2}}, "ground_state": {"method": "r²SCAN", "program": "our DFT code", "energy_above_hull_meV_per_atom": 128, "magnetic_order": "none"}, "notes_on_the_results": {"notes": ["The basins leave out 4% of the cell, where the density is under 0.001 electrons per bohr³."]}, "run_times": {"this_property": ["Our DFT code, r²SCAN single point with Bader charges (30 atoms, 108 k-points): 37 s on 16 vCPUs (Intel Xeon)."]}}